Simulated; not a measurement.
{"formula": "HfTi5Sn3", "space_group": "P6_3/mcm", "property": "magnetic ground state among collinear orders", "method": {"name": "r²SCAN", "program": "dft", "known_error": "On metals with no moment on V to Ni or in an f shell in our tests, it told rightly whether a magnet has a net moment or is an antiferromagnet in 4 of 7, gave moments to 7 of 18 that have no magnetic order, and made weak magnets' moments several times too large. Its competing phases and elements may have used any of our builds. Put on one zero, their energies agreed within 0.13 meV per atom in nine of ten, but about one magnetic run in fifty ended in another state."}, "notes": ["The moments are spins alone, and a site's is that within a sphere whose radius is about 0.4 of its atom's shortest bond.", "A label such as Ti1 counts that element's sites, in the structure's order.", "The values with spin–orbit coupling rest on a further run, with no atom moved and the spins started along c. All the others leave it out.", "r²SCAN can give a metal moments that are too large, or that the real one lacks, and can choose the wrong order."], "caution": "Some of these results are doubtful; see the notes after them.", "structure": {"cell": {"a": 8.276, "c": 5.695}, "sites": [["Hf", "2b", 0, 0, 0], ["Ti", "4d", "1/3", "2/3", 0], ["Ti", "6g", 0.3337, 0, 0.25], ["Sn", "6g", 0.663, 0, 0.25]], "relaxed_in": "r²SCAN", "starting_structure": "a calculated one from the Alexandria database"}, "values": {"magnetic_order": "antiferromagnetic", "kind_of_order_is_decided_in_this_method": true, "net_moment_μB_per_formula_unit": 0.0, "site_moments_μB": {"Hf": [0.15, -0.15], "Ti1": [0.69, -0.69], "Ti2": [0.59, -0.59, 0.0]}, "with_spin_orbit": {"sizes_of_spin_moments_μB": {"Ti": {"from": 0.0, "to": 0.68}}}, "without_it_on_the_same_k_points": {"sizes_of_spin_moments_μB": {"Ti": {"from": 0.0, "to": 0.68}}}, "list_of_orders": [{"order": "the ground state's order (spins opposed in half of the Ti1–Ti1 pairs at 2.85 Å, all of the Ti1–Ti2 pairs at 3.10 Å, none of the Ti2–Ti2 pairs at 4.77 Å and none of the Ti1–Ti1 pairs at 4.77 Å)", "energy_meV_per_magnetic_atom": -25}, {"order": "spins opposed in half of the Ti1–Ti1 pairs at 2.85 Å, all of the Ti1–Ti2 pairs at 3.10 Å, 1/3 of the Ti2–Ti2 pairs at 4.77 Å and 1/3 of the Ti1–Ti1 pairs at 4.77 Å (0.4 μB on only 3/5 of the Ti)", "energy_meV_per_magnetic_atom": -7.8}, {"order": "spins opposed in half of the Ti1–Ti1 pairs at 2.85 Å, all of the Ti1–Ti2 pairs at 3.10 Å and 2/3 of the Ti1–Ti1 pairs at 4.77 Å (0.4 μB on only half of the Ti)", "energy_meV_per_magnetic_atom": -6.6}, {"order": "parallel spins (0.3 μB on only 2/5 of the Ti)", "energy_meV_per_magnetic_atom": 0}]}, "ground_state": {"method": "r²SCAN", "program": "dft", "energy_above_hull_meV_per_atom": 30}, "notes_on_the_results": {"notes": ["By their coarse meshes of k-points, the list's energies can be several meV off.", "Spins are opposed in half of the Ti1–Ti1 pairs at 2.85 Å and in all of the Ti1–Ti2 pairs at 3.10 Å. The spins form alternating (001) layers, 1.4 to 2.8 Å apart.", "This is the lowest state found from 14 collinear starts. The list's distances and energies, per magnetic atom, are from rougher runs with fewer k-points, on the structure relaxed from parallel spins. With the full k-points, and relaxed only where that promised a gain, this state lies 26 meV per magnetic atom below parallel spins. The list leaves out further states, from −6.2 up. The atoms that count as magnetic here are 7/10 of the Ti.", "In its magnetic order, a distortion shifts atoms by up to 0.02 Å, which is averaged out in the structure that is given."]}}